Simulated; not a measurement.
{"formula": "C13H10FNO", "space_group": "P-1", "property": "relaxed structure and formation energy", "method": {"name": "r²SCAN+rVV10", "program": "dft", "known_error": "On molecular and organic crystals with hydrogen in our tests, none with a Hubbard U, it put 14 formation energies 0.1 eV per atom below their measured enthalpies, and made volumes 5% too small, on average. Its competing phases and elements may have used any of our builds. Put on one zero, their energies agreed within 0.13 meV per atom in nine of ten, but about one magnetic run in fifty ended in another state."}, "notes": ["The hull is built from a list of measured and predicted phases of these elements, in the same method. Most of those were relaxed by a learned potential and then loosely by DFT, which in a few left the potential's cell as it was.", "The formation energy leaves out zero-point energy, which matters with so much hydrogen, and in our tests those of compounds rich in N–H bonds lay 0.06 to 0.19 eV per atom below their measured enthalpies.", "The cohesive energy is relative to free atoms, and not to free molecules.", "An organic compound can lie far above the hull and still keep, since its bonds change only over high barriers.", "The groups are judged by their atoms' distances, and leave out bonds to metals.", "A label such as C1 counts that element's sites, in the structure's order.", "The formation energy is relative to graphite, H₂ molecules, O₂ molecules, N₂ molecules and F₂ molecules.", "Our list of phases has no other structure of this formula, so none was compared.", "In a crystal of molecules, the gap in r²SCAN+rVV10 was typically 35 to 45% narrower than by G₀W₀ in our tests."], "structure": {"cell": {"a": 5.35, "b": 7.398, "c": 12.704, "alpha": 71.47, "beta": 81.09, "gamma": 89.67}, "sites": [["C", "2i", 0.0413, 0.2244, 0.3671], ["C", "2i", 0.0725, 0.6851, 0.8156], ["C", "2i", 0.1273, 0.6917, 0.704], ["C", "2i", 0.149, 0.2393, 0.1453], ["C", "2i", 0.204, 0.1854, 0.8162], ["C", "2i", 0.212, 0.194, 0.7047], ["C", "2i", 0.2607, 0.147, 0.3312], ["C", "2i", 0.3155, 0.1545, 0.2194], ["C", "2i", 0.378, 0.6413, 0.3444], ["C", "2i", 0.3839, 0.6523, 0.233], ["C", "2i", 0.4071, 0.2617, 0.8479], ["C", "2i", 0.4179, 0.2525, 0.9659], ["C", "2i", 0.4201, 0.2812, 0.6244], ["H", "2i", 0.0316, 0.2643, 0.995], ["H", "2i", 0.0411, 0.1154, 0.878], ["H", "2i", 0.0562, 0.1315, 0.6809], ["H", "2i", 0.2044, 0.6243, 0.8727], ["H", "2i", 0.2151, 0.574, 0.4067], ["H", "2i", 0.2967, 0.6307, 0.6736], ["H", "2i", 0.228, 0.5935, 0.2073], ["H", "2i", 0.3859, 0.0789, 0.39], ["H", "2i", 0.425, 0.2879, 0.5376], ["H", "2i", 0.4849, 0.0927, 0.1905], ["O", "2i", 0.3779, 0.7459, 0.0006], ["N", "2i", 0.1892, 0.2453, 0.0321], ["F", "2i", 0.0101, 0.7814, 0.5239]], "relaxed_in": "r²SCAN+rVV10", "before_relaxation": {"source": "a measured one from the Crystallography Open Database", "space_group": "P-1", "cell": {"a": 5.369, "b": 7.862, "c": 12.892, "alpha": 72.46, "beta": 80.5, "gamma": 89.71}, "sites": [["C", "2i", 0.0411, 0.2262, 0.361], ["C", "2i", 0.0669, 0.684, 0.8175], ["C", "2i", 0.1191, 0.6896, 0.7084], ["C", "2i", 0.1459, 0.238, 0.1432], ["C", "2i", 0.2095, 0.185, 0.816], ["C", "2i", 0.2197, 0.194, 0.7068], ["C", "2i", 0.2522, 0.1468, 0.3251], ["C", "2i", 0.3043, 0.1523, 0.2154], ["C", "2i", 0.3836, 0.6406, 0.3405], ["C", "2i", 0.3919, 0.6513, 0.2321], ["C", "2i", 0.4043, 0.2625, 0.8478], ["C", "2i", 0.4134, 0.2513, 0.965], ["C", "2i", 0.4223, 0.2816, 0.6282], ["H", "2i", 0.052, 0.256, 0.999], ["H", "2i", 0.069, 0.122, 0.869], ["H", "2i", 0.087, 0.145, 0.681], ["H", "2i", 0.17, 0.625, 0.869], ["H", "2i", 0.244, 0.581, 0.398], ["H", "2i", 0.26, 0.635, 0.679], ["H", "2i", 0.261, 0.597, 0.208], ["H", "2i", 0.356, 0.089, 0.377], ["H", "2i", 0.441, 0.284, 0.549], ["H", "2i", 0.448, 0.099, 0.189], ["O", "2i", 0.3856, 0.7467, 0.0019], ["N", "2i", 0.1863, 0.2431, 0.0307], ["F", "2i", 0.0081, 0.7784, 0.5315]]}}, "values": {"formation_energy_eV_per_atom": -0.176, "energy_above_hull_meV_per_atom": 219, "cohesive_energy_eV_per_atom": 5.26, "band_gap_eV": 3.28, "gap_is_direct": false, "least_direct_gap_eV": 3.37, "density_g_per_cm3": 1.52, "volume_Å3_per_atom": 9.05, "magnetic_order": "none", "covalent_groups_of_non_metals_per_formula_unit": {"C13H10FNO": 1}, "dimensions_of_bonding": 0, "is_polar": false, "nearest_neighbours_Å": {"H–N": 1.02, "C–H": 1.08, "C–O": 1.23, "C–F": 1.36, "C–C": 1.38}, "neighbours": {"C1": "1 F at 1.36 Å and 2 C at 1.38 Å", "C2, C3, C5, C6, C7, C8, C9, C10 and C13": "1 H at 1.08 to 1.09 Å and 2 C at 1.38 to 1.40 Å (C–C–C 118 to 121°)", "C4": "2 C at 1.40 Å and 1 N at 1.41 Å", "C11": "3 C (2 at 1.40 and 1 at 1.49 Å)", "C12": "1 O at 1.23 Å, 1 N at 1.36 Å and 1 C at 1.49 Å", "H1": "1 N at 1.02 Å, facing 1 O at 2.18 Å (N–H···O 153°)", "H2, H3, H4, H5, H6, H7, H8, H9 and H10": "1 C at 1.08 to 1.09 Å", "O": "1 C at 1.23 Å", "N": "1 H at 1.02 Å and 2 C at 1.36 and 1.41 Å (C–N–C 126°)", "F": "1 C at 1.36 Å"}, "lowest_mixture_of_other_formulas": [{"formula": "C", "share_of_atoms": 0.462}, {"formula": "NH4F", "space_group": "P-43m", "share_of_atoms": 0.231, "formation_energy_eV_per_atom": -0.962, "structure_is_from": "our own calculations"}, {"formula": "CH4", "space_group": "I-43m", "share_of_atoms": 0.192, "formation_energy_eV_per_atom": -0.258, "structure_is_from": "the Materials Project"}, {"formula": "H2O", "space_group": "R-3", "share_of_atoms": 0.115, "formation_energy_eV_per_atom": -1.067, "structure_is_from": "the Materials Project"}], "energy_above_that_mixture_meV_per_atom": 219}, "measured": ["Measured at 290 K: a = 5.369 Å, b = 7.862 Å, c = 12.892 Å, α = 72.46°, β = 80.50° and γ = 89.71° (CrystEngComm, 2008; COD 7201550). The relaxed volume is 8.0% smaller. In the measured cell, the relaxed fractional coordinates put every atom but H within 0.10 Å of its measured place, and every H within 0.25 Å. A measured place of H is often rough, above all where it was found with X-rays, which hardly see H and put it too near the atom that it is bonded to."], "notes_on_the_results": {"notes": ["DFT reaches this structure both by itself and after a learned potential has taken the relaxation's first steps. No distortion of lower symmetry was looked for, except any that an order of spins or orbitals brings, so the crystal may be unstable against one.", "Its volume ends 8% smaller than in the measured structure from which it began. The calculation leaves out thermal and zero-point expansion.", "The strongest bonds, judged by their lengths, form separate C₁₃H₁₀ONF groups, and the shortest contact between those is H–O at 2.18 Å. Between atoms other than H it is F–F at 3.10 Å.", "The NH₄F in the mixture lies 11 meV per atom below a measured form, which is in space group P6_3mc (COD 2107259).", "No moments survive from a start with parallel spins.", "The band gap is indirect, from the zone-boundary point k = (0, 0, 0.5) to the zone-boundary point k = (0.5, −0.5, 0). The least direct gap lies at the zone-boundary point k = (0.5, 0.5, 0.5). Here k is in the reciprocal axes of the conventional cell."]}, "run_times": {"relaxation_and_ground_state": ["The learned potential PET-MAD, first guess at the structure, which DFT may not use (52 atoms): 32 s on 4 vCPUs (AMD EPYC).", "r²SCAN+rVV10 single point, 2 runs (52 atoms, 24 k-points, spin-polarised): 14 to 16 s each on 16 vCPUs (AMD EPYC).", "r²SCAN+rVV10 relaxation, 5 runs (52 atoms): from 10 s (24 k-points, 2 steps) to 26 s (24 k-points, 12 steps) on 16 vCPUs (AMD EPYC), summing to 87 s.", "r²SCAN+rVV10 single point with band energies, 2 runs (52 atoms, 24 k-points): 16 s (bands at 68 k-points) and 28 s (bands at 111 k-points) on 16 vCPUs (AMD EPYC).", "Together these used 45 vCPU-minutes."]}}